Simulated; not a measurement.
{"formula": "BaMgTe2", "space_group": "Pnma", "property": "point defect", "of": {"defect": "Li on Mg's site"}, "method": {"name": "DD-RSH-CAM supercell at one k-point, with the atoms held where r²SCAN+rVV10 left them after a search in PBEsol, and corrected for its size", "program": "VASP 6.6.1, with our DFT code for the band gap and the permittivities, and pydefect 0.10.1 for the correction", "known_error": "Four deep acceptors' levels were 0.4 to 1.2 eV deeper than measured."}, "notes": ["Charges from +1 to −1 were calculated, in a supercell of 64 atoms whose images lie 12.2 Å apart. There, at one mean-value k-point, away from Γ, VASP relaxed ten defect structures with PBEsol, and then, with r²SCAN+rVV10, the best at each charge that the defect held. A relaxation stops, often at its first step in the second functional, once it is predicted to gain under 4 meV more in the first or 8 meV in the second, and that gain is counted. One that runs out of steps may have up to 50 meV left. The size correction (after Kumagai and Oba) uses a static permittivity of 11 to 25 by axis.", "Only the nearest neighbours are listed, so longer bonds may be left out.", "The remaining notes are on the crystal's structure and ground state.", "The gap in r²SCAN+rVV10 is typically 20 to 30% too narrow, by our tests.", "With spin–orbit coupling a gap in r²SCAN+rVV10 is usually too narrow, so it needn't be nearer the real one than the gap without."], "values": {"host_band_gap_eV": 2.27, "stable_charges": [0, -1], "further_charges_may_be_stable": true, "transition_levels": [{"charges": "0/-1", "above_valence_band_eV": 0.42, "below_conduction_band_eV": 1.85}]}, "structure": {"cell": {"a": 8.009, "b": 4.632, "c": 14.987}, "sites": [["Ba", "4c", 0.1248, 0.25, 0.1408], ["Mg", "4c", 0.4112, 0.25, 0.8927], ["Te", "4c", 0.1259, 0.25, 0.7535], ["Te", "4c", 0.2201, 0.25, 0.4765]], "relaxed_in": "r²SCAN+rVV10", "starting_structure": "a calculated one from the Alexandria database"}, "ground_state": {"method": "r²SCAN+rVV10", "program": "our DFT code", "energy_above_hull_meV_per_atom": 37, "magnetic_order": "none"}, "notes_on_the_results": {"notes": ["VASP then ran DD-RSH-CAM on three of the defect's structures and on the perfect cell, with the atoms held. Those are the states that were stable in r²SCAN or might become so, and the hybrid hasn't tested any other charge. The valence-band top is the perfect cell's highest level, moved by r²SCAN's step from its k-point to the true top, and the gap of 2.3 eV is DD-RSH-CAM's by our DFT code. These values leave out spin–orbit coupling, which narrows the ground state's gap by 0.12 eV. DD-RSH-CAM's share of exact exchange falls from 100% at short range to 16% at long range, which is the inverse of the crystal's electronic permittivity, and is half way between at 0.4 Å.", "As the Fermi level rises through the gap, the defect's charge goes from 0 to −1. (0/−1) lies 0.42 eV above the valence-band top and 1.85 eV below the conduction-band bottom. No positive state was found to be stable in the gap (but no starting structure put a second hole into the first one's distortion).", "Counting from the valence-band top, the study from r²SCAN+rVV10's energies, in HSE06's gap of 1.9 eV, has (0/−1) at 0.42 eV. That puts (0/−1) 1.53 eV below HSE06's conduction-band bottom. That study's energy at a charge of 0 isn't plain r²SCAN's, whose self-interaction tends to spread a carrier. The trapped hole's energy is taken from its orbital, as calculated in the same structure without that carrier.", "At a charge of −1, it has 5 Te at 2.81 to 3.34 Å, where Mg had 5 Te at 2.79 to 3.16 Å. At a charge of 0, with one unpaired electron and 83% of the atoms' spin on three Te, it has 5 Te at 2.80 to 3.37 Å, where Mg had 5 Te at 2.79 to 3.16 Å, and lies 0.3 Å off the site.", "With self-interaction taken out, the study in r²SCAN traps a hole 0.42 eV from the valence-band top, at a charge of 0. Methods can differ by half an eV or more on such a carrier, even on one structure."]}, "run_times": {"this_property": ["Our DFT code, r²SCAN DFPT permittivity and Born charges with their ground state (16 atoms, 30 k-points, further k-points of its own for the field's response): 3.6 min on 4 vCPUs (AMD EPYC 9R45).", "Our DFT code, RPA@r²SCAN dielectric matrix at one q-point with its ground state (16 atoms, 2 k-points, 2,320 empty bands, 100 eV screening cutoff): 2.4 min on 16 vCPUs (Intel Xeon).", "Our DFT code, DD-RSH-CAM single point (16 atoms, 30 k-points): 2.6 min on 32 vCPUs (Intel Xeon).", "Our DFT code, r²SCAN single point, 2 runs (16 atoms): 25 s (24 k-points) and 34 s (72 k-points) on 4 vCPUs (Intel Xeon).", "Our DFT code, r²SCAN single point with band energies (16 atoms, 24 k-points, bands at 86 k-points): 40 s on 4 vCPUs (Intel Xeon 6975P-C).", "Our DFT code, r²SCAN single point with band energies (16 atoms, 24 k-points, bands at 7 k-points): 5 s on 16 vCPUs (AMD EPYC).", "Our DFT code, HSE06 single point (16 atoms, 30 k-points): 90 s on 32 vCPUs (AMD EPYC).", "Our DFT code, r²SCAN single point with band energies (16 atoms, 32 k-points, bands at 4 k-points): 21 s on 4 vCPUs (AMD EPYC).", "Our DFT code, r²SCAN DFPT Γ-point phonons, permittivity and Born charges with their ground state (16 atoms, 30 k-points, further k-points of its own for the field's response): 86 s on 16 vCPUs (AMD EPYC).", "pydefect, finite-size charge corrections, 14 runs: 2 to 4 s each on 4 vCPUs, summing to 34 s.", "Its runs, timed or not, include those on the perfect crystal, and the semilocal search for the defect's structures."]}}